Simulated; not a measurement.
{"formula": "SnO2", "space_group": "P4_2/mnm", "property": "the gap and the moments in a hybrid functional", "method": {"name": "a hybrid functional, starting from the crystal as relaxed in r²SCAN", "program": "dft", "settings": {"hybrid": "PBE0"}, "run_in": "PBE0", "as_run": ["The DFT code calculated the crystal as relaxed in r²SCAN, with no atom moved, in PBE0, which has 25% exact exchange at every range, with the rest of exchange and correlation from PBE."], "in_general": "Bands and any moments are made self-consistent in the hybrid from the ground state's magnetic order, with atoms held and without spin–orbit coupling. The less a crystal screens, the more exact exchange it needs. In our tests against 125 nonmagnetic solids' measured gaps, HSE06 was mostly nearer where PBE0 gave under 5 eV, which averaged 0.5 too wide. PBE0 was nearer above. Beyond 6.5 eV both fell short. The DFT code gives the levels and the moments, and our own scripts find the band edges among them."}, "notes": ["The DFT code calculated the crystal as relaxed in r²SCAN, with no atom moved, in PBE0, which has 25% exact exchange at every range, with the rest of exchange and correlation from PBE."], "values": {"band_gap_by_PBE0_in_eV": 3.55}, "structure": {"cell": {"a": 4.76, "c": 3.201}, "sites": [["Sn", "2a", 0, 0, 0], ["O", "4f", 0.3059, 0.3059, 0]], "relaxed_in": "r²SCAN", "starting_structure": "a measured one from the Crystallography Open Database"}, "notes_on_the_results": {"notes": ["Band gap (PBE0): 3.55 eV, direct, at Γ. r²SCAN's own gap is 1.77 eV, and direct."]}, "run_times": {"this_calculation": ["PBE0 single point (6 atoms, 175 k-points): 30 s on 16 vCPUs (Intel Xeon)."]}}